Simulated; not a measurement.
{"formula": "Sr2Ir4SnGe3", "space_group": "P-4m2", "property": "band gap", "method": {"name": "HSE06, without phonons or spin–orbit coupling", "program": "dft", "known_error": "In our tests HSE06 closed several narrow gaps, of up to 0.3 eV, and an optical one of 0.75 eV. A zero can also be false where the real crystal has a lower symmetry."}, "values": {"band_gap_eV": 0.0, "band_gap_with_spin_orbit_eV": null}, "structure": {"cell": {"a": 4.317, "c": 10.49}, "sites": [["Sr", "2g", 0, 0.5, 0.243], ["Ir", "1a", 0, 0, 0], ["Ir", "1b", 0.5, 0.5, 0], ["Ir", "2g", 0, 0.5, 0.6379], ["Sn", "1c", 0.5, 0.5, 0.5], ["Ge", "1d", 0, 0, 0.5], ["Ge", "2g", 0, 0.5, 0.8777]], "relaxed_in": "r²SCAN", "starting_structure": "a calculated one from the Alexandria database"}, "ground_state": {"method": "r²SCAN", "program": "dft", "energy_above_hull_meV_per_atom": 58, "band_gap_eV": 0.0, "band_gap_with_spin_orbit_eV": 0.0, "magnetic_order": "none"}, "notes_on_the_results": {"notes": ["HSE06 with spin–orbit coupling wasn't run, since so plain a metal would have no gap with it either."]}, "run_times": {"this_property": ["HSE06 single point with band energies (10 atoms, 147 k-points, bands at 9 k-points): 44 s on 16 vCPUs (AMD EPYC)."]}}